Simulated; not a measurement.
{"formula": "Sr3ScSb3", "space_group": "P2_1/c", "property": "Mössbauer parameters", "of": {"nucleus": "121Sb"}, "method": {"name": "r²SCAN+rVV10", "program": "dft", "known_error": "In our tests its isomer shifts missed 16 measured ones by 0.5 mm/s on average, and its quadrupole couplings missed 83 measured ones of various elements, three of them Sb's, by 10% in the median."}, "notes": ["The parameters are for atoms at rest. Velocities are for the γ ray of 37.13 keV. The coupling is eQVzz, for the ground level's tabulated quadrupole moment Q of −543 mb (Stone, IAEA, INDC(NDS)-0833, 2021). A site's number counts its element's sites in the structure's order.", "The isomer shift is against InSb, from the density at the nucleus by a straight line that is fitted to the measured shifts of 16 sites. In our tests that line put InSb itself at +0.47 mm/s, and not at zero. How well it ranks similar crystals hasn't been tested.", "Spin–orbit coupling is left out, which can move the gradients at and beside Sb. In our tests it moved some heavy elements' by next to nothing, and Bi's in Bi₂Se₃ by over half.", "The remaining notes are on the crystal's structure and ground state.", "The gap in r²SCAN+rVV10 is typically 20 to 30% too narrow, by our tests."], "structure": {"cell": {"a": 9.324, "b": 8.369, "c": 13.035, "beta": 98.88}, "sites": [["Sr", "4e", 0.0928, 0.2373, 0.0841], ["Sr", "4e", 0.2223, 0.7399, 0.2254], ["Sr", "4e", 0.4007, 0.1854, 0.8865], ["Sc", "4e", 0.3169, 0.5806, 0.9644], ["Sb", "4e", 0.0969, 0.0771, 0.3362], ["Sb", "4e", 0.2457, 0.6014, 0.4945], ["Sb", "4e", 0.4372, 0.0803, 0.6469]], "relaxed_in": "r²SCAN+rVV10", "starting_structure": "a guess, made by putting other elements into another crystal's structure, and relaxing or resizing it with learned potentials"}, "values": {"sites": {"Sb1": {"isomer_shift_mm_per_s": 1.27, "quadrupole_coupling_mm_per_s": 5.41, "Vzz_1e21_V_per_m2": -12.3, "asymmetry": 0.08, "Vzz_axis": "towards a neighbouring Sc"}, "Sb2": {"isomer_shift_mm_per_s": 1.36, "quadrupole_coupling_mm_per_s": 3.64, "Vzz_1e21_V_per_m2": -8.3, "asymmetry": 0.78, "Vzz_axis": "along b"}, "Sb3": {"isomer_shift_mm_per_s": 1.27, "quadrupole_coupling_mm_per_s": -4.58, "Vzz_1e21_V_per_m2": 10.4, "asymmetry": 0.78, "Vzz_axis": "at 89° to its shortest bond (to Sc)"}}, "mean_isomer_shift_mm_per_s": 1.3}, "ground_state": {"method": "r²SCAN+rVV10", "program": "dft", "energy_above_hull_meV_per_atom": 8, "magnetic_order": "none"}, "notes_on_the_results": {"notes": ["By Löwdin's projections, Sb1's valence shell holds 1.52 s and 4.08 p electrons, of which the p orbital along the axis of Vzz holds 1.38 electrons, and the two across it 1.35 each on average; Sb2's valence shell holds 1.50 s and 4.10 p electrons, of which the p orbital along the axis of Vzz holds 1.38 electrons, and the two across it 1.36 each on average; Sb3's valence shell holds 1.53 s and 4.08 p electrons, of which the p orbital along the axis of Vzz holds 1.32 electrons, and the two across it 1.38 each on average. These counts move charge from anions to cations, so they compare only between sites with like neighbours, and to about 0.03 electron. In our tests an imbalance of under 0.2 electron followed the gradient poorly. In a few test crystals an s electron was worth about −19 mm/s of shift, and a p electron +1."]}, "run_times": {"this_property": ["r²SCAN+rVV10 single point with electric field gradients (28 atoms, 48 k-points): 38 s on 16 vCPUs (AMD EPYC).", "r²SCAN+rVV10 single point (28 atoms, 48 k-points): 45 s on 16 vCPUs (AMD EPYC).", "Together these used 22 vCPU-minutes."]}}